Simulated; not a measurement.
{"formula": "Gd2Hf2O7", "space_group": "Fd-3m", "property": "band gap and magnetic moments under pressure", "method": {"name": "r²SCAN, from cells of slightly less and more volume with the shape and atoms relaxed, at 0 K", "program": "dft", "known_error": "In our tests of r²SCAN on nine mostly stiff crystals without moments, the gap's dE/d ln V was on average 1.0 eV from the measured one and its dE/dP 7 meV per GPa, though a soft crystal's error per GPa can be many times that, and those tests say nothing of a magnet's slopes."}, "notes": ["The slopes leave out spin–orbit coupling, which can change them.", "The remaining notes are on the crystal's structure and ground state.", "The gap in r²SCAN is typically 20 to 30% too narrow, by our tests.", "r²SCAN can choose the wrong magnetic order, or give one to a crystal that really has none."], "structure": {"origin_choice": 2, "cell": {"a": 10.536}, "sites": [["Gd", "16c", 0, 0, 0], ["Hf", "16d", 0.5, 0.5, 0.5], ["O", "8a", 0.125, 0.125, 0.125], ["O", "48f", 0.4139, 0.125, 0.125]], "relaxed_in": "r²SCAN", "starting_structure": "a calculated one from the Materials Project"}, "values": {"gap_slope_with_pressure_meV_per_GPa": -10.9, "gap_slope_with_log_volume_eV": 1.98, "least_direct_gap_slope_with_log_volume_eV": 2.17, "log_moment_slope_with_log_volume": 0.03, "hydrostatic_bulk_modulus_GPa": 182}, "ground_state": {"method": "r²SCAN", "program": "dft", "energy_above_hull_meV_per_atom": 0, "band_gap_eV": 3.96, "band_gap_with_spin_orbit_eV": 3.93, "magnetic_order": "antiferromagnetic"}, "notes_on_the_results": {"notes": ["With 2% less and more volume (steps of 0.02 in ln V), and the shape and atoms relaxed, in the same magnetic order, the pressure changes by +3.80 and −3.49 GPa, which is a bulk modulus of 182 GPa.", "The r²SCAN gap changes by −43 meV when squeezed and by +36 meV when stretched, so dE/d ln V is 1.98 eV and dE/dP is −10.9 meV per GPa.", "The least direct gap changes by −46 meV when squeezed and by +41 meV when stretched, so its dE/d ln V is 2.17 eV and its dE/dP is −11.9 meV per GPa.", "The integral of the spin density's size, which is 1.28 μB per atom, changes by −0.05% when squeezed and by +0.05% when stretched, so d ln m/d ln V is 0.03."]}, "run_times": {"this_property": ["r²SCAN relaxation in a fixed cell, 5 runs (22 atoms, 5×5×5 k-mesh, spin-polarised): from 26 s (1 step) to 2.4 min (4 steps) on 16 vCPUs, summing to 5.9 min.", "r²SCAN single point with band energies, 3 runs (22 atoms, 5×5×5 k-mesh, spin-polarised): from 22 s (bands at 19 k-points) to 42 s (bands at 52 k-points) on 16 vCPUs (AMD EPYC), summing to 92 s.", "Together these used 2.0 vCPU-hours."]}}